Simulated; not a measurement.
{"formula": "Ba4B11O20F", "space_group": "Cmc2_1", "property": "relaxed structure and ground state", "method": {"name": "r²SCANh", "program": "dft", "in_general": "The crystal is relaxed with density functional theory in a plane-wave PAW code, using r²SCANh, a hybrid of r²SCAN with a tenth of exact exchange, with spin. DFT starts from a learned potential's guess (PET-MAD or PET-OMat) where that lies near the starting structure, and from the starting structure too where the guess goes far. A few collinear magnetic orders are tried wherever a moment survives, and the relaxation keeps the starting symmetry unless such an order lowers it. All this is at 0 K, for perfectly ordered crystals, without zero-point energy, spin–orbit coupling, a Hubbard U or long-range dispersion forces. Here r²SCAN relaxes each crystal first and searches its magnetic orders. r²SCANh then relaxes it again on a coarser k-mesh, and its energy is corrected to the usual mesh by the change that r²SCAN shows between the two. That leaves an error of about 2 meV per atom in an insulator, and up to 20 in a metal. Where both functionals give a crystal no moments and a gap of over 0.15 eV, and r²SCAN shows that the coarser mesh displaces its structure, that is corrected in the same way."}, "values": {"volume_Å3_per_atom": 12.07, "density_g_per_cm3": 3.85, "formation_energy_eV_per_atom": -2.927, "band_gap_eV": 6.46, "least_direct_gap_eV": 6.46, "magnetic_order": "none"}, "structure": {"cell": {"a": 18.805, "b": 10.71, "c": 8.633}, "sites": [["Ba", "4a", 0, 0.0848, 0], ["Ba", "4a", 0, 0.3286, 0.3689], ["Ba", "8b", 0.1726, 0.2519, 0.7037], ["B", "4a", 0, 0.3284, 0.7799], ["B", "8b", 0.0652, 0.4167, 0.0117], ["B", "8b", 0.1481, 0.2534, 0.1034], ["B", "8b", 0.1628, 0.0992, 0.3143], ["B", "8b", 0.1799, 0.0319, 0.0495], ["B", "8b", 0.19, 0.467, 0.03], ["O", "4a", 0, 0.2426, 0.6669], ["O", "4a", 0, 0.4759, 0.0551], ["O", "8b", 0.0629, 0.3694, 0.8486], ["O", "8b", 0.08, 0.3127, 0.1144], ["O", "8b", 0.1223, 0.488, 0.5196], ["O", "8b", 0.1427, 0.1434, 0.0031], ["O", "8b", 0.1536, 0.0793, 0.4687], ["O", "8b", 0.1651, 0.0014, 0.2139], ["O", "8b", 0.1714, 0.2182, 0.2619], ["O", "8b", 0.2029, 0.3408, 0.0397], ["O", "8b", 0.2434, 0.4473, 0.5297], ["F", "4a", 0, 0.089, 0.2961]], "relaxed_in": "r²SCANh", "starting_structure": "a measured one from the Crystallography Open Database", "before_relaxation": {"space_group": "Cmc2_1", "cell": {"a": 18.811, "b": 10.715, "c": 8.603}, "sites": [["Ba", "4a", 0, 0.0865, 0], ["Ba", "4a", 0, 0.3266, 0.3717], ["Ba", "8b", 0.1743, 0.2508, 0.7132], ["B", "4a", 0, 0.3301, 0.7835], ["B", "8b", 0.0645, 0.4166, 0.0134], ["B", "8b", 0.1469, 0.2542, 0.1118], ["B", "8b", 0.1617, 0.0993, 0.3238], ["B", "8b", 0.1805, 0.0322, 0.059], ["B", "8b", 0.1903, 0.4664, 0.0361], ["O", "4a", 0, 0.2413, 0.6697], ["O", "4a", 0, 0.4785, 0.0554], ["O", "8b", 0.0621, 0.3686, 0.8509], ["O", "8b", 0.079, 0.3133, 0.1162], ["O", "8b", 0.1223, 0.4896, 0.5211], ["O", "8b", 0.143, 0.1431, 0.0106], ["O", "8b", 0.1534, 0.0794, 0.4788], ["O", "8b", 0.1665, 0.0025, 0.2238], ["O", "8b", 0.168, 0.2201, 0.2725], ["O", "8b", 0.2033, 0.3413, 0.0495], ["O", "8b", 0.2431, 0.4474, 0.5357], ["F", "4a", 0, 0.0881, 0.2976]]}}, "measured": ["Measured at an unlisted temperature: a = 18.811 Å, b = 10.715 Å and c = 8.603 Å (Wu et al., Journal of the American Chemical Society, 2013; COD 4119492). The relaxed volume is 0.3% larger. In the measured cell, the relaxed fractional coordinates put every atom within 0.08 Å of its measured place."], "notes_on_the_results": {"notes": ["Relaxed Ba₄B₁₁O₂₀F: space group Cmc2_1, 72 atoms in the primitive cell, 12.07 Å³ per atom, 3.85 g/cm³", "Neighbours: Ba1 has 2 F at 2.56 Å and 7 O at 2.76 to 3.39 Å [2 more O at 3.52 Å]. Ba2 has 7 O (4 at 2.64 to 2.73 and 3 at 3.13 to 3.15 Å) and 1 F at 2.64 Å [2 more O at 3.45 Å]. Ba3 has 10 O at 2.72 to 3.26 Å [3 more O at 3.83 to 3.92 Å]. B1, B4 and B6 have 3 O at 1.34 to 1.39 Å. B2, B3 and B5 have 4 O at 1.43 to 1.50 Å. O1 has 1 B at 1.34 Å and 4 Ba (1 at 2.73, 2 at 3.26 and 1 at 3.34 Å). O2 and O4 have 2 B at 1.43 to 1.45 Å (118° apart) and 2 Ba (1 at 2.64 to 2.67 and 1 at 3.03 to 3.13 Å). O3, O7, O8, O9 and O11 have 2 B at 1.36 to 1.50 Å (116 to 129° apart) and 1 Ba at 2.72 to 2.99 Å. O5 and O10 have 2 B at 1.36 to 1.50 Å (116 to 121° apart) and 2 Ba at 2.91 to 3.15 Å. O6 has 2 B at 1.44 and 1.47 Å (118° apart) and 2 Ba at 2.76 and 2.89 Å. F has 3 Ba (2 at 2.56 and 1 at 2.64 Å). The shortest Ba–B distance is 3.23 Å.", "DFT ends in this structure both from the starting structure and from a learned potential's guess. Those two relaxations were in r²SCAN, from whose result r²SCANh went on.", "Formation energy: −2.927 eV per atom, from bcc Ba (space group Im-3m), α-rhombohedral B (space group R-3m), O₂ molecules and F₂ molecules.", "Magnetism: no moments.", "r²SCAN had relaxed the crystal to 12.14 Å³ per atom.", "Band gap (r²SCANh): 6.46 eV, direct, at Γ. The valence bands are as high at a point near k = (0, 0, 0.26), to within 0.01 eV. On this structure r²SCAN's gap is 5.61 eV, and direct. Here k is in the reciprocal axes of the conventional cell."]}, "run_times": {"this_calculation": ["The learned potential PET-MAD, first guess at the structure, which DFT may not use (72 atoms): 32 s on 4 vCPUs (AMD EPYC).", "r²SCAN single point, 4 runs (72 atoms): from 27 s (16 k-points, spin-polarised) to 45 s (48 k-points) on 16 vCPUs (AMD EPYC), summing to 2.2 min.", "r²SCAN single point (72 atoms, 6 k-points): 47 s on 4 vCPUs (Intel Xeon).", "r²SCAN relaxation, 2 runs (72 atoms): 22 s (8 k-points, 6 steps) and 41 s (16 k-points, 7 steps) on 16 vCPUs (AMD EPYC).", "r²SCANh relaxation (72 atoms, 6 k-points, 6 steps): 68 s on 32 vCPUs (AMD EPYC).", "r²SCAN single point with band energies, 2 runs (72 atoms, 16 k-points): 26 s (bands at 11 k-points) and 49 s (bands at 40 k-points) on 16 vCPUs (AMD EPYC).", "r²SCANh single point with band energies (72 atoms, 9 k-points, bands at 1 k-point): 46 s on 32 vCPUs (AMD EPYC).", "Together these used 2.3 vCPU-hours."]}}